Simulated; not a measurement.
{"formula": "BaSr8As6", "space_group": "R-3", "property": "band gap under pressure", "method": {"name": "r²SCAN+rVV10, from cells of slightly less and more volume with the shape and atoms relaxed, at 0 K", "program": "dft", "known_error": "In our tests of r²SCAN on nine mostly stiff crystals without moments, the gap's dE/d ln V was on average 1.0 eV from the measured one and its dE/dP 7 meV per GPa, though a soft crystal's error per GPa can be many times that."}, "caution": "The crystal's structure or ground state is in some doubt; see the notes after the results.", "values": {"gap_slope_with_pressure_meV_per_GPa": null, "gap_slope_with_log_volume_eV": null, "least_direct_gap_slope_with_log_volume_eV": null, "hydrostatic_bulk_modulus_GPa": null}, "structure": {"cell": {"a": 9.054, "c": 20.984}, "sites": [["Ba", "3a", 0, 0, 0], ["Sr", "6c", 0, 0, 0.3328], ["Sr", "18f", 0.001, 0.3357, 0.774], ["As", "18f", 0.001, 0.3386, 0.9258]], "relaxed_in": "r²SCAN+rVV10", "starting_structure": "a calculated one from the Alexandria database"}, "ground_state": {"method": "r²SCAN+rVV10", "program": "dft", "energy_above_hull_meV_per_atom": 24, "band_gap_eV": 1.04, "magnetic_order": "none"}, "notes_on_the_results": {"notes": ["Under pressure the cell's shape doesn't follow smoothly, so the numbers that follow may be far off, and don't count as results. With 2% less and more volume (steps of 0.02 in ln V), and the shape and atoms relaxed, the pressure changes by +0.48 and −0.30 GPa, which is a bulk modulus of 19.3 GPa. Each 1% of volume changes a by −0.15% and c by 1.30%. The r²SCAN+rVV10 gap changes by −167 meV when squeezed and by +170 meV when stretched, so dE/d ln V is 8.43 eV and dE/dP is −435.8 meV per GPa. The least direct gap changes by −62 meV when squeezed and by +62 meV when stretched, so its dE/d ln V is 3.10 eV and its dE/dP is −160.3 meV per GPa.", "The remaining notes are on the crystal's structure and ground state.", "At its size, the gap in r²SCAN+rVV10 is typically 20 to 40% too narrow, by our tests, and can be under half the real one."]}, "run_times": {"this_property": ["r²SCAN+rVV10 relaxation in a fixed cell, 7 runs (15 atoms, 80 k-points): from 9 s (1 step) to 19 s (3 steps) on 16 vCPUs (AMD EPYC), summing to 1.7 min.", "r²SCAN+rVV10 single point with band energies, 3 runs (15 atoms, bands at 32 k-points): from 8 s to 13 s (both of those: 3×3×3 k-mesh) on 16 vCPUs (AMD EPYC), summing to 34 s.", "Together these used 36 vCPU-minutes."]}}